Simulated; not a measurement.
{"formula": "ZnMnCl6", "space_group": "P-31m", "property": "electric field gradients and quadrupole couplings", "method": {"name": "r²SCAN+U+rVV10 (U = 1.7 eV on Mn)", "program": "dft", "known_error": "In our tests on 74 crystals, none a known magnet or with a U, 83 quadrupole couplings lay typically 10% from the measured ones, but small ones can be far off, and in four salts with nearly degenerate d orbitals Fe's Mössbauer splittings were mostly 1.6 to 3 times too large."}, "notes": ["The gradients are for atoms at rest. Vzz is the tensor's principal value of largest size. A coupling is the size of eQVzz/h, for the isotope's tabulated quadrupole moment Q (Stone, IAEA, INDC(NDS)-0833, 2021).", "The gradients are those of the magnetic state, whose order, uneven filling of the orbitals or slight distortion can give a site a gradient or an asymmetry that the structure's symmetry forbids. Where it makes a site's atoms differ, the largest is given. An NQR line leaves out the hyperfine field of that order, which would split it.", "The remaining notes are on the crystal's structure and ground state.", "In our tests on five chlorides and bromides, the gap in r²SCAN with a U was up to 1.5 eV too narrow.", "r²SCAN+U+rVV10 can choose the wrong magnetic order, or give one to a crystal that really has none."], "caution": "The crystal's structure or ground state is in some doubt; see the notes after the results.", "structure": {"cell": {"a": 6.052, "c": 5.939}, "sites": [["Zn", "1a", 0, 0, 0], ["Mn", "1b", 0, 0, 0.5], ["Cl", "6k", 0.304, 0, 0.269]], "relaxed_in": "r²SCAN+U+rVV10 (U = 1.7 eV on Mn)", "starting_structure": "a calculated one from the Alexandria database"}, "values": {"sites": {"Zn": {"Vzz_1e21_V_per_m2": -0.84, "asymmetry": 0.0, "isotope": "67Zn", "quadrupole_coupling_size_MHz": 2.48, "highest_NQR_line_MHz": 0.745}, "Mn": {"Vzz_1e21_V_per_m2": 0.43, "asymmetry": 0.0, "isotope": "55Mn", "quadrupole_coupling_size_MHz": 3.41, "highest_NQR_line_MHz": 1.02}, "Cl": {"Vzz_1e21_V_per_m2": 17.8, "asymmetry": 0.76, "Vzz_axis": "towards a neighbouring Mn", "isotope": "35Cl", "quadrupole_coupling_size_MHz": 35.1, "highest_NQR_line_MHz": 19.2}}}, "ground_state": {"method": "r²SCAN+U+rVV10", "program": "dft", "energy_above_hull_meV_per_atom": 70, "magnetic_order": "antiferromagnetic"}, "notes_on_the_results": {"notes": ["By Löwdin's projections, Cl's p orbital along the axis of Vzz holds 1.62 electrons, and the two across it 1.91 each on average. These counts move charge from anions to cations, so they compare only between sites with like neighbours, and to about 0.03 electron. In our tests such counts followed large changes of a gradient, but not always those of about 10%.", "The remaining notes are on the crystal's structure and ground state.", "The crystal's relaxation began in space group C2/m with 8 atoms in the primitive cell, and ended within 0.03 Å of the higher symmetry of space group P-31m.", "Another structure of this formula, one built by analogy with a form of FeHfCl₆, in space group P-31c, lies 48 meV per atom below the crystal."]}, "run_times": {"this_property": ["r²SCAN+U+rVV10 single point with electric field gradients (16 atoms, 96 k-points, spin-polarised): 27 s on 16 vCPUs (Intel Xeon).", "r²SCAN+U+rVV10 single point (16 atoms, 96 k-points, spin-polarised): 35 s on 16 vCPUs (Intel Xeon).", "Together these used 17 vCPU-minutes."]}}